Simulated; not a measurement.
{"formula": "Zr3AlC2", "space_group": "P6_3/mmc", "property": "vacancy", "of": {"defect": "C vacancy", "charge": 0}, "method": {"name": "r²SCAN supercell, relaxed in a fixed cell", "program": "dft", "known_error": "In 25 pure metals the vacancy's energy was 0.3 eV from the measured one on average and up to 1.1 eV off; no alloy or metallic compound was checked, and of magnetic compounds only two oxides, whose O vacancies were 0.3 and 0.9 eV too high."}, "notes": ["It is in a supercell of 108 atoms that repeats every 10.0 Å.", "In the compound the chemical potential of C is at most its element's, and wherever it is lower, the vacancy costs less by as much."], "structure": {"cell": {"a": 3.335, "c": 19.938}, "sites": [["Zr", "2a", 0, 0, 0], ["Zr", "4f", "1/3", "2/3", 0.1304], ["Al", "2b", 0, 0, 0.25], ["C", "4f", "1/3", "2/3", 0.5709]], "relaxed_in": "r²SCAN", "starting_structure": "a calculated one from the Open Quantum Materials Database"}, "values": {"formation_energy_with_its_atom_put_in_its_element_eV": 2.93, "the_same_with_no_atom_moved_eV": 3.21, "element_as": "graphite (space group P6_3/mmc)", "change_of_net_moment_muB": 0.0}, "ground_state": {"method": "r²SCAN", "program": "dft", "energy_above_hull_meV_per_atom": 18, "magnetic_order": "none"}, "notes_on_the_results": {"notes": ["Relaxing moves the nearest atoms: 6 Zr by 0.07 Å outwards on average.", "A learned potential (PET-OMat) gave DFT its first guess, and found no other low minimum by pushing the atoms around this vacancy."]}, "run_times": {"this_property": ["The learned potential PET-OMat, relaxations of a supercell with a vacancy (107 atoms, 1 defect position): 46 s on 16 vCPUs (Intel Xeon).", "r²SCAN relaxation in a fixed cell, 2 runs (18 k-points, 4 steps): 68 s (108 atoms) and 84 s (107 atoms) on 16 vCPUs (AMD EPYC).", "r²SCAN single point, 4 runs (107 atoms): from 57 s (18 k-points) to 3.0 min (18 k-points, spin-polarised) on 16 vCPUs (AMD EPYC), summing to 9.1 min.", "r²SCAN single point, 2 runs (12 atoms): 8 s (162 k-points) and 17 s (972 k-points) on 4 vCPUs (AMD EPYC).", "Together these used 3.3 vCPU-hours.", "Its runs, timed or not, include those on the perfect crystal, but not any shared ones behind its element's energy."]}}